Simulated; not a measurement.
{"formula": "Mg15V", "space_group": "P-6m2", "property": "Bader charges", "method": {"name": "r²SCAN, with Bader's analysis of the density", "program": "our DFT code", "known_error": "In our tests on over 100 crystals, our DFT code's and VASP's mean charges of an element differed by 0.01 e in the median, and by about 0.3 e at most, in perchlorates, where our DFT code's match a calculation with all the electrons."}, "notes": ["A Bader charge is not an oxidation state: in a salt it's usually smaller, and in an alloy it also counts how the atoms share the space.", "Our own script averages the atoms' charges, and gives any maximum of the density on a bond between two like atoms of a non-metal or metalloid to those atoms.", "Electrons between the atoms, as in an electride, count as an atom's unless the density has a maximum there.", "The remaining notes are on the crystal's structure and ground state.", "r²SCAN can give a metal moments that are too large, or that the real one lacks, and can choose the wrong order."], "caution": "Some of these results are doubtful; see the notes after them.", "values": {"mean_charges_e": {"Mg": null, "V": -4.93}, "mean_basin_volumes_Å3": {"Mg": 17.7, "V": 68.4}, "electrons_outside_the_atoms_per_formula_unit": null}, "structure": {"cell": {"a": 6.329, "c": 10.149}, "sites": [["Mg", "1a", 0, 0, 0], ["Mg", "2h", "1/3", "2/3", 0.2485], ["Mg", "3j", 0.5008, 0.4992, 0], ["Mg", "3k", 0.4998, 0.5002, 0.5], ["Mg", "6n", 0.8361, 0.1639, 0.2554], ["V", "1b", 0, 0, 0.5]], "relaxed_in": "r²SCAN", "starting_structure": "a calculated one from the Alexandria database"}, "ground_state": {"method": "r²SCAN", "program": "our DFT code", "energy_above_hull_meV_per_atom": 42, "magnetic_order": "antiferromagnetic"}, "notes_on_the_results": {"notes": ["The density has maxima away from the nuclei, whose 1.78 electrons per formula unit belong to no atom.", "Some are so faint that a small change of the density could remove them. Mg has +0.45 e with them and about +0.33 without, so its charge is not settled.", "The basins leave out 5% of the cell, where the density is under 0.001 electrons per bohr³ or belongs to no atom.", "The remaining notes are on the crystal's structure and ground state.", "A non-collinear magnetic order, of which none was calculated, is likely to be lower.", "In its magnetic order, a distortion shifts atoms by up to 0.01 Å, which is averaged out in the structure that is given."]}, "run_times": {"this_property": ["Our DFT code, r²SCAN single point with Bader charges (32 atoms, 324 k-points, spin-polarised): 7.9 min on 16 vCPUs (Intel Xeon)."]}}